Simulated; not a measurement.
{"series": "on amorphous InGaZnO₄ with 6.9 OH per nm²: first M(C₅H₅)(NMe₂)₃ binds at O–H and loses NMe₂ as HNMe₂; and in this step H₂O replaces the grafted group's NMe₂ with OH, releasing HNMe₂", "what_changes": "the central atom M", "about": "These values are gathered from the members' own records, and the series may have further members that aren't given here. A pair of members is compared in the methods that have both. The methods disagree on it if two put it in opposite orders, each by more than any stated margin, and it's otherwise too close to tell if one is within that margin. Signs are counted likewise. A percentage is null where the mean size is within the margin. Agreement between methods doesn't show that they're right.", "quantities": [{"quantity": "the barrier from the lowest earlier minimum on the surface to the saddle, in eV"}, {"quantity": "the largest rise on the whole way from the reactants to the products, any desorption included, in eV", "methods_and_checks": ["Plane-wave PAW DFT on slabs in the DFT code, with no zero-point terms. A learned potential proposed the structures, r²SCAN+rVV10 converged them, and any other method is a single point on those. This sort of step missed our check against measurements. Against 4 measured apparent activation energies, of silanes with silica's OH and of water with Al–CH₃, with zero-point terms added, r²SCAN+rVV10 was off by 0.27 eV on average (31% of their mean size), and too low in 2. On the same structures the error was 0.26 eV (30%) in HSE06-D3(BJ), 0.28 eV (33%) in rev-vdW-DF2, 0.48 eV (56%) in RPBE. Of 5 differences over 0.3 eV between those cases, r²SCAN+rVV10 had the right sign in 3, and was off by 0.45 eV (55%) on average. One reference was measured in supercritical CO₂, and one is our slope through two measured rates. No barrier of a metal precursor, or on a nitride, was checked. As a rough test of energies, one molecule's ligand exchanges in r²SCAN+rVV10 released this share of a whole cycle's measured heat, which includes the film's condensation: 72% for Al₂O₃. RPBE has no dispersion term, so can put a state that dispersion binds, as it does a large adsorbed molecule, far too high. The methods' agreement is therefore also counted without it."], "members": [{"member": "Hf", "note": "Its own record lists a doubt. Its largest rise ends at a product far above its lowest. It lies at whichever site of one amorphous patch its own search chose, so a difference from another member can be that of their sites.", "r²SCAN+rVV10": 1.81, "HSE06-D3(BJ)": 1.71, "rev-vdW-DF2": 1.69, "RPBE": 0.58}, {"member": "Zr", "note": "Its own record lists a doubt. Its largest rise ends at a product far above its lowest. It lies at whichever site of one amorphous patch its own search chose, so a difference from another member can be that of their sites.", "r²SCAN+rVV10": 1.71, "HSE06-D3(BJ)": 1.64, "rev-vdW-DF2": 1.59, "RPBE": 0.56}], "agreement": {"margin": 0.03, "all methods but RPBE": {"on_each_member's_sign": {"agree": 2, "disagree": 0}, "on_each_pair's_order": {"agree": 1, "disagree": 0}}, "all methods": {"on_each_member's_sign": {"agree": 2, "disagree": 0}, "on_each_pair's_order": {"agree": 0, "disagree": 0, "too_close_to_tell": 1}}, "HSE06-D3(BJ) against r²SCAN+rVV10": {"on_each_member's_sign": {"agree": 2, "disagree": 0}, "on_each_pair's_order": {"agree": 1, "disagree": 0}, "mean_difference": -0.085, "mean_absolute_difference_as_percent_of_the_mean_size": 4.8, "mean_absolute_difference_in_changes_between_members_as_percent_of_their_mean_size": 30.0}, "rev-vdW-DF2 against r²SCAN+rVV10": {"on_each_member's_sign": {"agree": 2, "disagree": 0}, "on_each_pair's_order": {"agree": 1, "disagree": 0}, "mean_difference": -0.12, "mean_absolute_difference_as_percent_of_the_mean_size": 6.8, "mean_absolute_difference_in_changes_between_members_as_percent_of_their_mean_size": 0.0}, "RPBE against r²SCAN+rVV10": {"on_each_member's_sign": {"agree": 2, "disagree": 0}, "on_each_pair's_order": {"agree": 0, "disagree": 0, "too_close_to_tell": 1}, "mean_difference": -1.19, "mean_absolute_difference_as_percent_of_the_mean_size": 67.6, "mean_absolute_difference_in_changes_between_members_as_percent_of_their_mean_size": 80.0}}}, {"quantity": "the saddle's energy from the gas, in eV"}, {"quantity": "the adsorption energy, in eV", "methods_and_checks": ["Plane-wave PAW DFT on slabs in the DFT code, with no zero-point terms. A learned potential proposed the structures, r²SCAN+rVV10 converged them, and any other method is a single point on those. This sort of step missed our check against measurements. Against 4 measured apparent activation energies, of silanes with silica's OH and of water with Al–CH₃, with zero-point terms added, r²SCAN+rVV10 was off by 0.27 eV on average (31% of their mean size), and too low in 2. On the same structures the error was 0.26 eV (30%) in HSE06-D3(BJ), 0.28 eV (33%) in rev-vdW-DF2, 0.48 eV (56%) in RPBE. Of 5 differences over 0.3 eV between those cases, r²SCAN+rVV10 had the right sign in 3, and was off by 0.45 eV (55%) on average. One reference was measured in supercritical CO₂, and one is our slope through two measured rates. No barrier of a metal precursor, or on a nitride, was checked. As a rough test of energies, one molecule's ligand exchanges in r²SCAN+rVV10 released this share of a whole cycle's measured heat, which includes the film's condensation: 72% for Al₂O₃. RPBE has no dispersion term, so can put a state that dispersion binds, as it does a large adsorbed molecule, far too high. The methods' agreement is therefore also counted without it."], "members": [{"member": "Hf", "note": "Its own record lists a doubt. Its largest rise ends at a product far above its lowest. It lies at whichever site of one amorphous patch its own search chose, so a difference from another member can be that of their sites.", "r²SCAN+rVV10": -0.99, "HSE06-D3(BJ)": -0.92, "rev-vdW-DF2": -0.88, "RPBE": -0.28}, {"member": "Zr", "note": "Its own record lists a doubt. Its largest rise ends at a product far above its lowest. It lies at whichever site of one amorphous patch its own search chose, so a difference from another member can be that of their sites.", "r²SCAN+rVV10": -0.99, "HSE06-D3(BJ)": -0.92, "rev-vdW-DF2": -0.88, "RPBE": -0.29}], "agreement": {"margin": 0.03, "all methods but RPBE": {"on_each_member's_sign": {"agree": 2, "disagree": 0}, "on_each_pair's_order": {"agree": 0, "disagree": 0, "too_close_to_tell": 1}}, "all methods": {"on_each_member's_sign": {"agree": 2, "disagree": 0}, "on_each_pair's_order": {"agree": 0, "disagree": 0, "too_close_to_tell": 1}}, "HSE06-D3(BJ) against r²SCAN+rVV10": {"on_each_member's_sign": {"agree": 2, "disagree": 0}, "on_each_pair's_order": {"agree": 0, "disagree": 0, "too_close_to_tell": 1}, "mean_difference": 0.07, "mean_absolute_difference_as_percent_of_the_mean_size": 7.1, "mean_absolute_difference_in_changes_between_members_as_percent_of_their_mean_size": null}, "rev-vdW-DF2 against r²SCAN+rVV10": {"on_each_member's_sign": {"agree": 2, "disagree": 0}, "on_each_pair's_order": {"agree": 0, "disagree": 0, "too_close_to_tell": 1}, "mean_difference": 0.11, "mean_absolute_difference_as_percent_of_the_mean_size": 11.1, "mean_absolute_difference_in_changes_between_members_as_percent_of_their_mean_size": null}, "RPBE against r²SCAN+rVV10": {"on_each_member's_sign": {"agree": 2, "disagree": 0}, "on_each_pair's_order": {"agree": 0, "disagree": 0, "too_close_to_tell": 1}, "mean_difference": 0.705, "mean_absolute_difference_as_percent_of_the_mean_size": 71.2, "mean_absolute_difference_in_changes_between_members_as_percent_of_their_mean_size": null}}}, {"quantity": "the reaction energy, in eV", "methods_and_checks": ["Plane-wave PAW DFT on slabs in the DFT code, with no zero-point terms. A learned potential proposed the structures, r²SCAN+rVV10 converged them, and any other method is a single point on those. This sort of step missed our check against measurements. Against 4 measured apparent activation energies, of silanes with silica's OH and of water with Al–CH₃, with zero-point terms added, r²SCAN+rVV10 was off by 0.27 eV on average (31% of their mean size), and too low in 2. On the same structures the error was 0.26 eV (30%) in HSE06-D3(BJ), 0.28 eV (33%) in rev-vdW-DF2, 0.48 eV (56%) in RPBE. Of 5 differences over 0.3 eV between those cases, r²SCAN+rVV10 had the right sign in 3, and was off by 0.45 eV (55%) on average. One reference was measured in supercritical CO₂, and one is our slope through two measured rates. No barrier of a metal precursor, or on a nitride, was checked. As a rough test of energies, one molecule's ligand exchanges in r²SCAN+rVV10 released this share of a whole cycle's measured heat, which includes the film's condensation: 72% for Al₂O₃. RPBE has no dispersion term, so can put a state that dispersion binds, as it does a large adsorbed molecule, far too high. The methods' agreement is therefore also counted without it."], "members": [{"member": "Hf", "note": "Its own record lists a doubt. Its largest rise ends at a product far above its lowest. It lies at whichever site of one amorphous patch its own search chose, so a difference from another member can be that of their sites.", "r²SCAN+rVV10": -0.53, "HSE06-D3(BJ)": -0.49, "rev-vdW-DF2": -0.52, "RPBE": -1.06}, {"member": "Zr", "note": "Its own record lists a doubt. Its largest rise ends at a product far above its lowest. It lies at whichever site of one amorphous patch its own search chose, so a difference from another member can be that of their sites.", "r²SCAN+rVV10": -0.52, "HSE06-D3(BJ)": -0.47, "rev-vdW-DF2": -0.49, "RPBE": -0.89}], "agreement": {"margin": 0.03, "all methods but RPBE": {"on_each_member's_sign": {"agree": 2, "disagree": 0}, "on_each_pair's_order": {"agree": 0, "disagree": 0, "too_close_to_tell": 1}}, "all methods": {"on_each_member's_sign": {"agree": 2, "disagree": 0}, "on_each_pair's_order": {"agree": 0, "disagree": 0, "too_close_to_tell": 1}}, "HSE06-D3(BJ) against r²SCAN+rVV10": {"on_each_member's_sign": {"agree": 2, "disagree": 0}, "on_each_pair's_order": {"agree": 0, "disagree": 0, "too_close_to_tell": 1}, "mean_difference": 0.045, "mean_absolute_difference_as_percent_of_the_mean_size": 8.6, "mean_absolute_difference_in_changes_between_members_as_percent_of_their_mean_size": null}, "rev-vdW-DF2 against r²SCAN+rVV10": {"on_each_member's_sign": {"agree": 2, "disagree": 0}, "on_each_pair's_order": {"agree": 0, "disagree": 0, "too_close_to_tell": 1}, "mean_difference": 0.02, "mean_absolute_difference_as_percent_of_the_mean_size": 3.8, "mean_absolute_difference_in_changes_between_members_as_percent_of_their_mean_size": null}, "RPBE against r²SCAN+rVV10": {"on_each_member's_sign": {"agree": 2, "disagree": 0}, "on_each_pair's_order": {"agree": 0, "disagree": 0, "too_close_to_tell": 1}, "mean_difference": -0.45, "mean_absolute_difference_as_percent_of_the_mean_size": 85.7, "mean_absolute_difference_in_changes_between_members_as_percent_of_their_mean_size": null}}}]}